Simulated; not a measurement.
{"formula": "C12H16CoN6O2S2", "space_group": "P-1", "property": "relaxed structure and formation energy", "method": {"name": "r²SCAN+rVV10", "program": "dft", "known_error": "On molecular and organic crystals with hydrogen in our tests, none with a Hubbard U, it put 14 formation energies 0.1 eV per atom below their measured enthalpies, and made volumes 5% too small, on average. Its competing phases and elements may have used any of our builds. Put on one zero, their energies agreed within 0.13 meV per atom in nine of ten, but about one magnetic run in fifty ended in another state."}, "notes": ["The hull is built from a list of measured and predicted phases of these elements, in the same method. Most of those were relaxed by a learned potential and then loosely by DFT, which in a few left the potential's cell as it was.", "In our tests the cohesive energies of 22 transition metals missed by 0.4 eV per atom on average, and a compound carries its elements' errors in proportion.", "The formation energy leaves out zero-point energy, which matters with so much hydrogen.", "The cohesive energy is relative to free atoms, and not to free molecules.", "An organic compound can lie far above the hull and still keep, since its bonds change only over high barriers.", "The groups are judged by their atoms' distances, and leave out bonds to metals.", "A label such as C1 counts that element's sites, in the structure's order.", "Our list of phases has no other structure of this formula, so none was compared.", "Without a U, the gap in r²SCAN+rVV10 of a compound with moments on an open d shell can be several times too narrow.", "r²SCAN+rVV10 can choose the wrong magnetic order, or give one to a crystal that really has none."], "caution": "Some of these results are doubtful; see the notes after them.", "structure": {"cell": {"a": 6.784, "b": 7.871, "c": 9.066, "alpha": 109.25, "beta": 111.58, "gamma": 98.94}, "sites": [["Co", "1a", 0, 0, 0], ["C", "2i", 0.1017, 0.309, 0.8837], ["C", "2i", 0.1167, 0.8031, 0.6885], ["C", "2i", 0.1918, 0.4889, 0.9004], ["C", "2i", 0.3128, 0.4071, 0.1769], ["C", "2i", 0.4089, 0.5869, 0.194], ["C", "2i", 0.4192, 0.2603, 0.6346], ["O", "2i", 0.3023, 0.9804, 0.1535], ["N", "2i", 0.0381, 0.8613, 0.783], ["N", "2i", 0.1597, 0.2698, 0.0236], ["N", "2i", 0.3431, 0.6269, 0.0541], ["H", "2i", -0.0206, 0.1964, 0.7589], ["H", "2i", 0.1398, 0.5222, 0.7877], ["H", "2i", 0.2868, 0.1821, 0.6507], ["H", "2i", 0.3407, 0.8643, 0.1074], ["H", "2i", 0.3579, 0.3741, 0.2896], ["H", "2i", 0.3453, 0.3176, 0.5409], ["H", "2i", 0.4426, 0.0816, 0.2404], ["H", "2i", 0.4937, 0.158, 0.5799], ["S", "2i", 0.2234, 0.7206, 0.5567]], "relaxed_in": "r²SCAN+rVV10", "before_relaxation": {"source": "a measured one from the Crystallography Open Database", "space_group": "P-1", "cell": {"a": 6.91, "b": 8.085, "c": 9.234, "alpha": 107.85, "beta": 111.93, "gamma": 99.42}, "sites": [["Co", "1a", 0, 0, 0], ["C", "2i", 0.1035, 0.3112, 0.8855], ["C", "2i", 0.1073, 0.8159, 0.6918], ["C", "2i", 0.189, 0.4866, 0.9029], ["C", "2i", 0.3077, 0.3998, 0.1713], ["C", "2i", 0.3993, 0.5756, 0.1892], ["C", "2i", 0.4313, 0.28, 0.6416], ["O", "2i", 0.3034, 0.9767, 0.1422], ["N", "2i", 0.0293, 0.8704, 0.7804], ["N", "2i", 0.1593, 0.2677, 0.0212], ["N", "2i", 0.3358, 0.6201, 0.0539], ["H", "2i", 0.0055, 0.2218, 0.778], ["H", "2i", 0.1435, 0.5133, 0.8067], ["H", "2i", 0.3184, 0.2113, 0.6566], ["H", "2i", 0.3308, 0.8818, 0.1062], ["H", "2i", 0.3512, 0.3731, 0.2674], ["H", "2i", 0.3677, 0.3368, 0.5663], ["H", "2i", 0.4198, 0.0559, 0.2151], ["H", "2i", 0.4992, 0.1992, 0.5936], ["S", "2i", 0.217, 0.7379, 0.5672]]}}, "values": {"formation_energy_eV_per_atom": -0.164, "energy_above_hull_meV_per_atom": 208, "cohesive_energy_eV_per_atom": 4.66, "band_gap_eV": 1.51, "gap_is_direct": false, "least_direct_gap_eV": 1.57, "density_g_per_cm3": 1.64, "volume_Å3_per_atom": 10.34, "magnetic_order": "ferromagnetic", "kind_of_order_is_decided_in_this_method": false, "net_moment_μB_per_formula_unit": 3.0, "covalent_groups_of_non_metals_per_formula_unit": {"C5H6N2": 2, "CNS": 2, "H2O": 2}, "dimensions_of_bonding": 0, "is_polar": false, "nearest_neighbours_Å": {"O–H": 0.98, "C–H": 1.08, "C–N": 1.17, "C–S": 1.63, "Co–N": 2.04}, "neighbours": {"Co": "4 N (2 at 2.04 and 2 at 2.13 Å) and 2 O at 2.07 Å [CoN₄O₂ octahedron]", "C1, C3 and C4": "1 H at 1.08 to 1.09 Å, 1 N at 1.33 to 1.34 Å and 1 C at 1.39 to 1.40 Å (N–C–C 121 to 122°)", "C2": "1 N at 1.17 Å and 1 S at 1.63 Å (N–C–S 179°)", "C5": "1 N at 1.34 Å and 2 C at 1.40 and 1.49 Å", "C6": "3 H at 1.09 Å and 1 C at 1.49 Å", "O": "2 H at 0.98 and 0.99 Å (107° apart) and 1 Co at 2.07 Å", "N1": "1 C at 1.17 Å and 1 Co at 2.04 Å (C–N–Co 163°)", "N2": "2 C at 1.33 and 1.34 Å (118° apart) and 1 Co at 2.13 Å", "N3": "2 C at 1.33 and 1.34 Å (118° apart)", "H1, H2, H3, H5, H6 and H8": "1 C at 1.08 to 1.09 Å", "H4": "1 O at 0.99 Å, facing 1 N at 1.77 Å (O–H···N 159°)", "H7": "1 O at 0.98 Å, facing 1 S at 2.21 Å (O–H···S 172°)", "S": "1 C at 1.63 Å"}, "lowest_mixture_of_other_formulas": [{"formula": "NH4CH2O2N", "space_group": "Ibam", "share_of_atoms": 0.282, "formation_energy_eV_per_atom": -0.731, "structure_is_from": "the Materials Project"}, {"formula": "C", "share_of_atoms": 0.261}, {"formula": "(NH4)2S", "space_group": "Fm-3m", "share_of_atoms": 0.188, "formation_energy_eV_per_atom": -0.377, "structure_is_from": "OQMD"}, {"formula": "C3H6N6", "space_group": "P2_1/c", "share_of_atoms": 0.107, "formation_energy_eV_per_atom": -0.23}, {"formula": "NH3", "space_group": "P2_13", "share_of_atoms": 0.103, "formation_energy_eV_per_atom": -0.365, "structure_is_from": "the Materials Project"}, {"formula": "Co3S4", "space_group": "Fd-3m", "share_of_atoms": 0.06, "formation_energy_eV_per_atom": -0.559, "structure_is_from": "the Materials Project"}], "energy_above_that_mixture_meV_per_atom": 208}, "measured": ["Measured at an unlisted temperature: a = 6.910 Å, b = 8.085 Å, c = 9.234 Å, α = 107.85°, β = 111.93° and γ = 99.42° (Acta Crystallographica E, 2002; COD 2200827). The relaxed volume is 6.7% smaller. In the measured cell, the relaxed fractional coordinates put every atom but H within 0.17 Å of its measured place, and every H within 0.31 Å. A measured place of H is often rough, above all where it was found with X-rays, which hardly see H and put it too near the atom that it is bonded to.", "Measured: volume 11.09 Å³/atom (293 K, diffraction)."], "notes_on_the_results": {"notes": ["DFT reaches this structure both by itself and after a learned potential has taken the relaxation's first steps. No distortion of lower symmetry was looked for, except any that an order of spins or orbitals brings, so the crystal may be unstable against one.", "Another state ties with parallel spins, which are shown by convention.", "The lowest orders that were compared lie within 1 meV per magnetic atom of each other, so in this method the crystal would order only below about 10 K, if at all, unless other pairs of spins couple more strongly.", "Its volume ends 7% smaller than in the measured structure from which it began. The calculation leaves out thermal and zero-point expansion.", "The strongest bonds, judged by their lengths, form separate CoC₁₂O₂N₆H₁₆S₂ groups, and the shortest contact between those is N–H at 1.77 Å. Between atoms other than H it is O–N at 2.72 Å.", "The formation energy is relative to ferromagnetic fcc Co (lower in r²SCAN+rVV10 than its usual form), graphite, O₂ molecules, N₂ molecules, H₂ molecules and orthorhombic S₈.", "The magnetic order is undecided, since the lowest states are too close to rank with confidence.", "With one of its ions in another spin state, the crystal lies lower than in the state to which the values belong.", "The band gap is indirect, from Γ to the zone-boundary point k = (0.5, 0, −0.5). Both edges of the gap belong to the minority spin. The least direct gap within one spin lies at a point near k = (0.22, −0.36, 0.53). Here k is in the reciprocal axes of the conventional cell."]}, "run_times": {"relaxation_and_ground_state": ["The learned potential PET-OMat, first guess at the structure, which DFT may not use (39 atoms): 23 s on 4 vCPUs (AMD EPYC).", "r²SCAN+rVV10 single point, 19 runs: from 8 s (39 atoms, 36 k-points, light settings) to 35 s (39 atoms, 96 k-points, spin-polarised) on 16 vCPUs (AMD EPYC), summing to 5.6 min.", "r²SCAN+rVV10 relaxation, 7 runs (spin-polarised): from 18 s (39 atoms, 36 k-points, 2 steps) to 86 s (78 atoms, 48 k-points, 2 steps) on 16 vCPUs (AMD EPYC), summing to 5.3 min.", "r²SCAN+rVV10 single point with band energies, 2 runs (39 atoms, 96 k-points, spin-polarised): 26 s (bands at 67 k-points) and 57 s (bands at 124 k-points) on 16 vCPUs (AMD EPYC).", "Together these used 3.3 vCPU-hours."]}}